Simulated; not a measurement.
{"formula": "C9H3Co2FO6", "space_group": "C2/c", "property": "band gap and magnetic moments under pressure", "method": {"name": "r²SCAN+rVV10, from cells of slightly less and more volume with the shape and atoms relaxed, at 0 K", "program": "dft", "known_error": "In our tests of r²SCAN on nine mostly stiff crystals without moments, the gap's dE/d ln V was on average 1.0 eV from the measured one and its dE/dP 7 meV per GPa, though a soft crystal's error per GPa can be many times that, and those tests say nothing of a magnet's slopes."}, "notes": ["The remaining notes are on the crystal's structure and ground state.", "Without a U, the gap in r²SCAN+rVV10 of a compound with moments on an open d shell can be several times too narrow.", "r²SCAN+rVV10 can choose the wrong magnetic order, or give one to a crystal that really has none."], "caution": "Some of these results are doubtful; see the notes after them.", "structure": {"cell": {"a": 10.492, "b": 18.817, "c": 5.024, "beta": 114.93}, "sites": [["Co", "8f", 0.1499, 0.0529, 0.1216], ["H", "4e", 0, 0.5384, 0.25], ["H", "8f", 0.1587, 0.2641, 0.1926], ["C", "4e", 0, 0.596, 0.25], ["C", "4e", 0, 0.7432, 0.25], ["C", "4e", 0, 0.8225, 0.25], ["C", "8f", 0.09, 0.2935, 1], ["C", "8f", 0.0937, 0.3673, 0.9946], ["C", "8f", 0.1968, 0.4098, 0.2409], ["O", "8f", 0.0717, 0.1471, 0.9903], ["O", "8f", 0.222, 0.3958, 0.4999], ["O", "8f", 0.2463, 0.0386, 0.8391], ["F", "4e", 0, 0.0109, 0.25]], "relaxed_in": "r²SCAN+rVV10", "starting_structure": "a measured one from the Crystallography Open Database"}, "values": {"gap_slope_with_pressure_meV_per_GPa": -8.3, "gap_slope_with_log_volume_eV": 0.29, "least_direct_gap_slope_with_log_volume_eV": 0.7, "log_moment_slope_with_log_volume": 0.03, "hydrostatic_bulk_modulus_GPa": 34.6}, "ground_state": {"method": "r²SCAN+rVV10", "program": "dft", "energy_above_hull_meV_per_atom": 171, "band_gap_eV": 1.76, "magnetic_order": "antiferromagnetic"}, "notes_on_the_results": {"notes": ["With 2% less and more volume (steps of 0.02 in ln V), and the shape and atoms relaxed, in the same magnetic order, the pressure changes by +0.73 and −0.66 GPa, which is a bulk modulus of 34.6 GPa. Each 1% of volume changes a by 0.98%, b by 0.00% and c by 0.24%, and the angles too.", "The r²SCAN+rVV10 gap changes by −5 meV when squeezed and by +6 meV when stretched, so dE/d ln V is 0.29 eV and dE/dP is −8.3 meV per GPa.", "The least direct gap changes by −16 meV when squeezed and by +12 meV when stretched, so its dE/d ln V is 0.70 eV and its dE/dP is −20.3 meV per GPa.", "The integral of the spin density's size, which is 0.28 μB per atom, changes by −0.06% when squeezed and by +0.06% when stretched, so d ln m/d ln V is 0.03.", "A slope of under 1 eV in the volume is within the method's error, so even its sign is unsure."]}, "run_times": {"this_property": ["r²SCAN+rVV10 relaxation in a fixed cell, 7 runs (42 atoms, 96 k-points, spin-polarised): from 1.7 min (3 steps) to 4.7 min (7 steps) on 16 vCPUs (AMD EPYC), summing to 21 min.", "r²SCAN+rVV10 single point with band energies, 3 runs (42 atoms, 96 k-points, spin-polarised): from 66 s (bands at 53 k-points) to 1.8 min (bands at 51 k-points) on 16 vCPUs, summing to 4.1 min.", "Together these used 6.6 vCPU-hours."]}}